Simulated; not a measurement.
{"formula": "HgCd3Se4", "space_group": "Pmn2_1", "property": "point defect", "of": {"defect": "Li on Hg's site"}, "method": {"name": "HSE06 supercell at one k-point, with the atoms held where r²SCAN+rVV10 left them after a search in PBEsol, and corrected for its size", "program": "VASP 6.6.1, with our DFT code for the band gap and the permittivities, and pydefect 0.10.1 for the correction"}, "notes": ["Charges from +1 to −1 were calculated, in a supercell of 48 atoms whose images lie 10.3 Å apart. There, at one mean-value k-point, away from Γ, VASP relaxed ten defect structures with PBEsol, and then, with r²SCAN+rVV10, the best at each charge that the defect held. A relaxation stops, often at its first step in the second functional, once it is predicted to gain under 4 meV more in the first or 8 meV in the second, and that gain is counted. One that runs out of steps may have up to 50 meV left. The size correction (after Kumagai and Oba) uses a static permittivity of 11.6 to 12.4 by axis.", "Only the nearest neighbours are listed, so longer bonds may be left out.", "A shallow level's depth isn't the hybrid's own, since the model takes its mass and permittivity from the study in r²SCAN.", "The remaining notes are on the crystal's structure and ground state.", "Without spin–orbit coupling, a narrow gap in r²SCAN+rVV10 of a compound of Sb, Te, Hg or Tl can be too wide as well as too narrow.", "With spin–orbit coupling a gap in r²SCAN+rVV10 is usually too narrow, so it needn't be nearer the real one than the gap without."], "caution": "Some of these results are doubtful; see the notes after them.", "values": {"host_band_gap_eV": 1.14, "stable_charges": [0, -1], "transition_levels": [{"charges": "0/-1", "above_valence_band_eV": 0.05, "below_conduction_band_eV": 1.09, "kind": "shallow acceptor"}]}, "structure": {"cell": {"a": 8.643, "b": 7.488, "c": 7.061}, "sites": [["Hg", "2a", 0, 0.1661, 0], ["Cd", "2a", 0, 0.8335, 0.5008], ["Cd", "4b", 0.25, 0.6665, 0.0006], ["Se", "2a", 0, 0.1665, 0.6222], ["Se", "2a", 0, 0.8311, 0.1261], ["Se", "4b", 0.2485, 0.6658, 0.626]], "relaxed_in": "r²SCAN+rVV10", "starting_structure": "a calculated one from the Alexandria database"}, "ground_state": {"method": "r²SCAN+rVV10", "program": "our DFT code", "energy_above_hull_meV_per_atom": 11, "magnetic_order": "none"}, "notes_on_the_results": {"notes": ["VASP then ran HSE06 on two of the defect's structures and on the perfect cell, with the atoms held. Those are the states that were stable in r²SCAN or might become so, and the hybrid hasn't tested any other charge. The valence-band top is the perfect cell's highest level, moved by r²SCAN's step from its k-point to the true top, and the gap of 1.1 eV is HSE06's by our DFT code. These values leave out spin–orbit coupling, which narrows the ground state's gap by 0.11 eV.", "As the Fermi level rises through the gap, the defect's charge goes from 0 to −1. (0/−1) is shallow: no deeper state of its hole was found, and a hydrogen-like model with a calculated band mass of 0.53 free-electron masses binds it by roughly 0.05 eV. No positive state was found to be stable in the gap.", "Counting from the valence-band top, the study from r²SCAN+rVV10's energies, in the same gap, has (0/−1) shallow, about 0.05 eV from the valence-band top by a hydrogen-like model.", "At a charge of −1, it has 4 Se at 2.54 to 2.57 Å, where Hg had 4 Se at 2.66 Å.", "In HSE06 some of the charge is in a band at a charge of 0, so that state is left out.", "These further numbers aren't settled. A state at a charge of 0 isn't counted, since some of the charge is in a band. If it is counted, then by HSE06's own states, at 0 and −1, (0/−1) lies 0.04 eV above the valence-band top. The energy of so spread a hole depends on the cell. At its one k-point, the perfect crystal's highest filled level lies 0.20 eV below the valence-band top, and the hole gains up to 0.10 eV by exchange with itself.", "Another form of this crystal is 1 meV per atom lower, so this one may be unstable to a distortion that this supercell can't hold.", "The remaining notes are on the crystal's structure and ground state.", "The ground state's band edges weren't searched for again with spin–orbit coupling, so its gap with that may be too wide."], "on_the_method": {"known_error": "Only two deep acceptors' levels were checked, which were 0.06 and 0.13 eV deeper than measured."}}, "run_times": {"this_property": ["Our DFT code, r²SCAN single point, 2 runs (16 atoms): 14 s (24 k-points) and 29 s (96 k-points) on 4 vCPUs (AMD EPYC).", "Our DFT code, r²SCAN single point with band energies (16 atoms, 54 k-points, bands at 90 k-points): 44 s on 16 vCPUs (AMD EPYC).", "Our DFT code, r²SCAN single point with band energies (16 atoms, 54 k-points, bands at 4 k-points): 20 s on 4 vCPUs (AMD EPYC).", "Our DFT code, HSE06 single point (16 atoms, 36 k-points): 2.6 min on 32 vCPUs (AMD EPYC).", "Our DFT code, r²SCAN single point with band energies (16 atoms, 54 k-points, bands at 4 k-points): 40 s on 4 vCPUs (AMD EPYC).", "Our DFT code, r²SCAN DFPT Γ-point phonons, permittivity and Born charges with their ground state (16 atoms, 96 k-points, further k-points of its own for the field's response): 5.3 min on 16 vCPUs (AMD EPYC).", "pydefect, finite-size charge corrections, 11 runs: 2 to 3 s each on 4 vCPUs (AMD EPYC), summing to 24 s.", "Its runs, timed or not, include those on the perfect crystal, and the semilocal search for the defect's structures."]}}